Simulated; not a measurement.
{"formula": "CaTiF5", "space_group": "C2/c", "property": "Bader charges", "method": {"name": "r²SCAN+U (U = 1.4 eV on Ti), with Bader's analysis of the density", "program": "our DFT code", "known_error": "In our tests on over 100 crystals, our DFT code's and VASP's mean charges of an element differed by 0.01 e in the median, and by about 0.3 e at most, in perchlorates, where our DFT code's match a calculation with all the electrons."}, "notes": ["A Bader charge is not an oxidation state: in a salt it's usually smaller, and in an alloy it also counts how the atoms share the space.", "Our own script averages the atoms' charges, and gives any maximum of the density on a bond between two like atoms of a non-metal or metalloid to those atoms.", "The remaining notes are on the crystal's structure and ground state.", "In our tests on five chlorides and bromides, the gap in r²SCAN with a U was up to 1.5 eV too narrow. We have tested no fluoride, whose gap may be several eV too narrow.", "r²SCAN+U can choose the wrong magnetic order, or give one to a crystal that really has none.", "A U can give moments to a compound with one d electron that really has none, as it does the metal SrVO₃, and VO₂, whose ions really pair."], "caution": "The crystal's structure or ground state is in some doubt; see the notes after the results.", "values": {"mean_charges_e": {"Ca": 1.72, "Ti": 2.22, "F": -0.79}, "mean_basin_volumes_Å3": {"Ca": 11.8, "Ti": 8.3, "F": 16.6}}, "structure": {"cell": {"a": 9.09, "b": 6.614, "c": 7.679, "beta": 114.9}, "sites": [["Ca", "4e", 0, 0.4579, 0.25], ["Ti", "4a", 0, 0, 0], ["F", "4e", 0, 0.0966, 0.25], ["F", "8f", 0.0115, 0.3013, 0.9688], ["F", "8f", 0.2295, 0.0211, 0.6192]], "relaxed_in": "r²SCAN+U (U = 1.4 eV on Ti)", "starting_structure": "a measured one from the Crystallography Open Database"}, "ground_state": {"method": "r²SCAN+U", "program": "our DFT code", "energy_above_hull_meV_per_atom": 0, "magnetic_order": "ferromagnetic", "kind_of_order_is_decided_in_this_method": false}, "notes_on_the_results": {"notes": ["The remaining notes are on the crystal's structure and ground state.", "The magnetic order is undecided, since the lowest states are too close to rank with confidence."]}, "run_times": {"this_property": ["Our DFT code, r²SCAN+U single point with Bader charges (14 atoms, 240 k-points, spin-polarised): 16 s on 16 vCPUs (AMD EPYC)."]}}